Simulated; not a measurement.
{"material": "amorphous SiO₂/largely crystalline HfO₂ with an oxide layer of 50% B and 50% Zr", "family": "dipole layers between amorphous silica and largely crystalline hafnia", "design": {"dopant": "B", "codopant": "Zr", "share": 50}, "added_cations_1e14_per_cm2": {"B": 3.63, "Zr": 3.63}, "method": "Learned potentials made this structure. NEP89 quenched the two films, and PET-MAD relaxed them, and then, with every mass set to 25 u, melted the middle of the stack at 5000 K, held it at 3200 K for 4.5 ps, cooled it to 1400 K in 9 ps and then to 100 K, and relaxed it. r²SCAN at 500 eV (PAW, Γ point, dipole correction) then relaxed it for up to 12 steps, towards 0.12 eV/Å. Atoms tagged 0 stayed where the potentials put them, and those tagged 2 moved as one body. The undoped stacks' and crystalline oxides' values were calculated beforehand in the DFT code, with the same PAW files. A threshold shift is the vacuum step of a blank, which is the same stack with a layer of HfO₂, less this stack's.", "check_against_measurements": "This method missed its check: for six elements, differences between mean shifts were 0.32 V off, where 0.25 was allowed and predicting no change gives 0.44. That supports a large change's direction, and not its size. The other quantities are unchecked. No measured shift was compared for B. No measured shift was compared for Zr.", "limits": "There is no silicon channel, gate metal or fixed charge, and the layer was put at the interface by hand. The potentials have no explicit long-range electrostatics. PET-MAD's energies favour large dipoles more than r²SCAN's do, so it probably exaggerates differences between layers. The slab's free faces can set its gap. The melt's height is fixed by an assumed volume for each oxide, which the added thickness mostly repeats.", "note": "This is one small glass. Its step scatters from glass to glass by 0.6 to 1.2 V, depending on the layer, so only the mean of many is a prediction. A state's shares are as the DFT code divides it among the atoms, and another division would give other shares.", "zero_of_the_shifts": "The blank only adds HfO₂ to HfO₂, which should shift nothing, yet its vacuum step lies 0.26 ± 0.05 V from that of the stack with no layer, for an unknown cause. So the zero of these shifts is unsure by about that much, and those from the blank were mostly more negative than the measured ones. This layer's mean shift is negative from the blank and positive from the stack with no layer, so the calculation doesn't show which way it moves a threshold.", "threshold_shift_of_all_cells_V": {"mean": -0.126, "standard_error": 0.064, "cells": 127, "mean_from_the_stack_with_no_layer": 0.138}, "r2SCAN": {"vacuum_step_hafnia_less_silica_eV": -1.352, "slab_gap_eV": 4.212, "highest_filled_state_shares": {"O": 0.95, "Si": 0.01, "Hf": 0.02, "B": 0.0, "Zr": 0.02}, "lowest_empty_state_shares": {"O": 0.39, "Si": 0.0, "Hf": 0.61, "B": 0.0, "Zr": 0.0}, "threshold_shift_V": 0.468, "largest_force_left_eV_per_angstrom": 0.266, "dopants": {"B": {"effective_coordination_number": 2.72, "oxygen_bond_angstrom": 1.338, "share_of_its_oxygens_on_Si": 0.36, "share_of_its_oxygens_on_Hf": 0.55}, "Zr": {"effective_coordination_number": 5.42, "oxygen_bond_angstrom": 2.092, "share_of_its_oxygens_on_Si": 0.17, "share_of_its_oxygens_on_Hf": 0.72}}, "Si_O_Si_bridges": 43, "oxygens_on_one_Si": 10, "O_O_bonds": 0}, "structure_from_the_learned_potentials": {"cell_angstrom": [10.5, 10.5, 29.0], "elements": "O Si O O O O Si O O O Si O O Si O O Si Si Si O O Si O O O Si Si O Si O O O Si O O Si Si O O Si O Si O Si O O O O Si Si O O Si O O Si O O Si O O O O O O O Si O O O Si O O O Hf O O O O O Hf O O Hf O O Hf O O O Hf O O O Hf O O O Hf O Hf O O O O O O O O O O O Hf O O Hf Hf Hf O O Hf O O Hf Hf Hf Hf Hf Hf Hf O O O Hf Hf Hf O O O O O O Hf O O O O B Zr O B Zr Zr O B O B O O O O O O Zr O O", "tags": "0100100010110011011101001011001101001001100010000001001000010111011011111122122211121122122121122121112221121222221121222221212221111111211112121111111111111111111111", "positions_angstrom": [[7.891, 5.193, 6.466], [9.263, 2.022, 10.682], [6.822, 0.282, 8.195], [1.609, 0.13, 8.146], [2.188, 0.791, 10.199], [0.536, 1.276, 6.024], [8.693, 3.921, 7.13], [8.406, 7.182, 8.167], [3.017, 1.175, 15.837], [0.491, 7.145, 8.059], [8.625, 4.808, 10.178], [7.843, 1.779, 9.991], [2.058, 3.404, 5.516], [9.74, 7.282, 9.105], [9.547, 6.107, 10.21], [6.967, 9.225, 10.322], [4.563, 2.6, 8.404], [1.75, 1.605, 14.988], [2.024, 10.043, 13.077], [7.072, 4.994, 10.527], [5.439, 8.671, 7.899], [10.05, 8.548, 11.8], [3.94, 5.146, 5.377], [1.858, 6.798, 5.786], [2.934, 8.352, 9.708], [4.308, 0.776, 6.075], [5.684, 5.674, 11.068], [0.639, 9.575, 12.375], [6.03, 9.64, 9.049], [7.02, 7.79, 5.993], [7.193, 0.561, 12.539], [1.922, 3.639, 11.641], [7.302, 1.797, 8.461], [10.009, 8.521, 10.147], [4.41, 7.724, 5.631], [0.564, 7.515, 6.463], [7.107, 9.573, 11.933], [9.622, 7.086, 5.835], [4.414, 2.258, 5.327], [3.163, 4.154, 10.746], [9.796, 1.395, 12.032], [1.221, 1.483, 8.948], [6.127, 2.892, 8.502], [3.434, 6.524, 6.113], [3.171, 9.752, 11.966], [3.928, 3.719, 7.45], [5.436, 10.142, 5.718], [4.317, 1.161, 7.667], [8.194, 6.815, 6.586], [3.628, 3.622, 5.861], [8.135, 2.38, 7.177], [2.325, 9.375, 14.521], [0.884, 2.815, 6.445], [3.536, 6.479, 7.723], [10.239, 1.68, 9.452], [1.424, 10.497, 6.524], [8.848, 4.271, 8.69], [2.868, 0.084, 5.788], [5.616, 8.594, 6.282], [9.338, 3.642, 11.121], [0.703, 9.109, 6.205], [5.984, 8.803, 12.818], [2.698, 5.552, 9.976], [4.706, 10.24, 9.836], [10.112, 3.799, 6.356], [3.755, 2.937, 9.776], [3.502, 6.828, 9.326], [1.507, 2.741, 7.961], [4.555, 4.603, 11.519], [8.606, 9.044, 12.358], [3.181, 9.924, 10.336], [5.029, 6.667, 9.944], [10.114, 6.193, 20.015], [6.836, 6.237, 16.338], [10.181, 0.62, 22.144], [8.433, 10.004, 21.857], [3.498, 3.104, 18.907], [6.681, 9.682, 23.669], [8.432, 7.28, 21.665], [8.428, 2.03, 21.657], [10.308, 5.104, 18.155], [8.699, 3.894, 18.531], [6.514, 3.559, 16.567], [4.93, 8.534, 23.246], [6.386, 3.31, 19.275], [0.288, 4.588, 16.292], [1.429, 8.536, 23.25], [1.429, 4.757, 21.859], [3.208, 0.863, 20.108], [4.93, 10.004, 21.854], [8.43, 3.281, 23.243], [1.411, 0.646, 17.961], [8.431, 4.755, 21.857], [8.291, 0.996, 17.861], [6.932, 4.986, 18.131], [3.181, 1.989, 23.613], [3.185, 7.24, 23.622], [6.793, 6.099, 19.877], [6.68, 5.869, 22.148], [3.139, 8.58, 19.635], [1.59, 1.903, 19.467], [9.384, 2.543, 14.168], [4.928, 4.756, 21.858], [6.677, 7.241, 23.617], [6.679, 1.989, 23.611], [10.135, 1.351, 19.929], [6.438, 8.584, 19.229], [4.926, 7.281, 21.662], [3.899, 8.497, 17.051], [4.928, 2.03, 21.657], [10.176, 1.988, 23.616], [1.43, 10.005, 21.856], [3.18, 0.62, 22.142], [1.427, 7.283, 21.667], [7.059, 1.479, 15.257], [8.266, 2.152, 19.52], [8.432, 8.533, 23.248], [2.514, 9.798, 16.496], [3.179, 9.682, 23.67], [1.426, 2.033, 21.66], [4.929, 3.281, 23.243], [10.182, 9.68, 23.673], [10.177, 7.238, 23.625], [1.337, 7.741, 19.607], [10.18, 5.871, 22.151], [2.974, 4.91, 18.309], [1.428, 3.283, 23.245], [6.682, 0.618, 22.142], [3.179, 5.871, 22.15], [0.298, 3.275, 12.908], [10.184, 8.787, 19.801], [3.26, 5.987, 20.064], [5.115, 0.697, 17.884], [5.133, 7.273, 16.104], [4.728, 7.46, 19.569], [4.933, 1.849, 19.488], [6.679, 4.429, 23.671], [6.755, 0.781, 19.997], [2.681, 4.59, 16.337], [0.841, 8.832, 17.117], [1.132, 3.8, 18.898], [10.179, 4.428, 23.673], [8.534, 7.651, 19.554], [3.178, 4.429, 23.673], [8.597, 8.906, 17.836], [0.424, 0.862, 15.584], [6.176, 6.514, 12.344], [1.49, 4.216, 15.82], [8.325, 7.757, 16.087], [9.276, 6.869, 14.603], [9.976, 6.363, 13.536], [10.068, 10.376, 17.201], [8.675, 0.782, 13.949], [1.522, 3.239, 14.75], [5.644, 7.516, 13.108], [8.929, 9.752, 15.429], [6.789, 2.528, 15.902], [6.472, 8.785, 16.222], [10.379, 7.144, 12.488], [1.469, 6.353, 18.153], [4.864, 7.23, 14.181], [8.689, 6.422, 17.867], [1.791, 1.178, 13.392], [6.72, 10.102, 17.872], [10.327, 5.056, 13.432], [4.797, 6.004, 17.937]]}, "structure_after_r2SCAN": {"cell_angstrom": [10.5, 10.5, 29.0], "elements": "O Si O O O O Si O O O Si O O Si O O Si Si Si O O Si O O O Si Si O Si O O O Si O O Si Si O O Si O Si O Si O O O O Si Si O O Si O O Si O O Si O O O O O O O Si O O O Si O O O Hf O O O O O Hf O O Hf O O Hf O O O Hf O O O Hf O O O Hf O Hf O O O O O O O O O O O Hf O O Hf Hf Hf O O Hf O O Hf Hf Hf Hf Hf Hf Hf O O O Hf Hf Hf O O O O O O Hf O O O O B Zr O B Zr Zr O B O B O O O O O O Zr O O", "tags": "0100100010110011011101001011001101001001100010000001001000010111011011111122122211121122122121122121112221121222221121222221212221111111211112121111111111111111111111", "positions_angstrom": [[7.891, 5.193, 6.466], [9.284, 2.069, 10.627], [6.822, 0.282, 8.195], [1.609, 0.13, 8.146], [2.191, 0.806, 10.192], [0.536, 1.276, 6.024], [8.693, 3.921, 7.13], [8.406, 7.182, 8.167], [3.328, 1.24, 15.608], [0.491, 7.145, 8.059], [8.614, 4.82, 10.167], [7.846, 1.794, 9.991], [2.058, 3.404, 5.516], [9.74, 7.282, 9.105], [9.493, 6.148, 10.238], [7.045, 9.152, 10.217], [4.563, 2.6, 8.404], [1.943, 1.703, 14.982], [1.942, 10.026, 13.113], [7.056, 4.968, 10.476], [5.439, 8.671, 7.899], [10.148, 8.457, 11.741], [3.94, 5.146, 5.377], [1.858, 6.798, 5.786], [2.925, 8.354, 9.681], [4.308, 0.776, 6.075], [5.699, 5.68, 11.018], [0.44, 9.645, 12.531], [6.03, 9.64, 9.049], [7.02, 7.79, 5.993], [7.589, 0.337, 12.399], [1.994, 3.565, 11.551], [7.302, 1.797, 8.461], [10.101, 8.555, 10.092], [4.41, 7.724, 5.631], [0.564, 7.515, 6.463], [7.269, 9.378, 11.829], [9.622, 7.086, 5.835], [4.414, 2.258, 5.327], [3.212, 4.156, 10.703], [9.965, 1.463, 11.92], [1.221, 1.483, 8.948], [6.127, 2.892, 8.502], [3.434, 6.524, 6.113], [3.015, 9.698, 11.946], [3.928, 3.719, 7.45], [5.436, 10.142, 5.718], [4.317, 1.161, 7.667], [8.194, 6.815, 6.586], [3.628, 3.622, 5.861], [8.135, 2.38, 7.177], [2.406, 9.427, 14.534], [0.884, 2.815, 6.445], [3.536, 6.479, 7.723], [10.217, 1.696, 9.375], [1.424, 10.497, 6.524], [8.848, 4.271, 8.69], [2.868, 0.084, 5.788], [5.616, 8.594, 6.282], [9.339, 3.669, 11.099], [0.703, 9.109, 6.205], [5.981, 8.842, 12.649], [2.71, 5.544, 9.956], [4.715, 10.211, 9.886], [10.112, 3.799, 6.356], [3.787, 2.919, 9.776], [3.496, 6.833, 9.311], [1.507, 2.741, 7.961], [4.58, 4.616, 11.494], [8.598, 8.5, 12.226], [3.159, 9.915, 10.326], [5.023, 6.677, 9.916], [10.562, 6.528, 19.568], [7.282, 6.366, 15.856], [10.641, 0.892, 21.697], [8.894, 10.276, 21.41], [3.914, 3.268, 18.443], [7.142, 9.954, 23.222], [8.892, 7.552, 21.218], [8.889, 2.303, 21.21], [10.758, 5.354, 17.768], [9.161, 4.134, 18.154], [7.095, 3.668, 16.101], [5.391, 8.807, 22.799], [6.812, 3.527, 18.778], [0.733, 4.902, 15.912], [1.89, 8.808, 22.803], [1.89, 5.03, 21.412], [3.721, 1.119, 19.718], [5.39, 10.277, 21.407], [8.89, 3.554, 22.796], [2.07, 0.642, 17.89], [8.891, 5.028, 21.41], [8.677, 1.182, 17.486], [7.399, 5.19, 17.66], [3.642, 2.261, 23.166], [3.645, 7.513, 23.175], [7.3, 6.332, 19.422], [7.141, 6.141, 21.701], [3.487, 8.85, 19.285], [2.127, 2.184, 19.093], [9.564, 2.566, 14.136], [5.388, 5.029, 21.411], [7.138, 7.513, 23.17], [7.14, 2.262, 23.164], [10.578, 1.524, 19.291], [6.838, 8.822, 18.749], [5.387, 7.554, 21.215], [4.492, 8.582, 16.935], [5.388, 2.303, 21.21], [10.637, 2.26, 23.169], [1.89, 10.278, 21.41], [3.64, 0.892, 21.695], [1.887, 7.556, 21.22], [7.301, 1.336, 15.148], [8.66, 2.404, 19.072], [8.892, 8.806, 22.801], [3.007, 9.91, 16.446], [3.639, 9.954, 23.223], [1.887, 2.305, 21.213], [5.389, 3.554, 22.796], [10.642, 9.953, 23.226], [10.638, 7.511, 23.178], [1.675, 8.057, 19.1], [10.64, 6.144, 21.704], [3.432, 5.113, 17.898], [1.889, 3.556, 22.798], [7.142, 0.891, 21.695], [3.639, 6.144, 21.703], [0.446, 3.233, 12.832], [10.516, 9.18, 19.368], [3.796, 6.201, 19.616], [5.478, 0.808, 17.484], [5.567, 7.36, 15.771], [5.085, 7.768, 19.064], [5.4, 2.044, 19.041], [7.14, 4.702, 23.224], [7.178, 1.049, 19.597], [3.125, 4.777, 15.933], [1.348, 8.957, 17.122], [1.576, 4.032, 18.484], [10.64, 4.701, 23.226], [8.849, 7.874, 19.119], [3.639, 4.702, 23.226], [8.97, 9.109, 17.463], [0.694, 1.204, 15.869], [6.218, 6.543, 12.263], [1.908, 4.414, 15.479], [8.813, 7.936, 15.691], [9.932, 7.01, 14.406], [10.481, 6.393, 13.322], [10.557, 10.587, 17.486], [8.999, 0.752, 13.809], [1.833, 3.306, 14.562], [5.619, 7.566, 12.944], [9.408, 9.829, 15.143], [7.238, 2.53, 15.594], [6.893, 8.898, 15.718], [10.902, 7.134, 12.238], [1.957, 6.54, 17.777], [4.791, 7.3, 13.988], [9.119, 6.641, 17.439], [1.703, 1.16, 13.427], [7.129, 10.294, 17.254], [10.596, 5.064, 13.233], [5.288, 6.112, 17.505]]}, "run_times": ["melt and quench of 2 cells with the learned potential PET-MAD, 64 runs (166 atoms): 2,030 to 6,661 s each on 4 vCPUs (AMD EPYC, Intel Xeon).", "r²SCAN relaxation, 127 runs (166 atoms): 93 to 760 s each on 16 vCPUs (AMD EPYC, Intel Xeon).", "HSE06 single point, 4 runs (166 atoms): 392 to 608 s each on 16 vCPUs (AMD EPYC)."]}